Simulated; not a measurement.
{"material": "amorphous HfO₂ on SiGe", "family": "amorphous oxides melted in DFT on cubic channels", "design": {"channel": "SiGe", "host": "Hf", "guest": null, "share": 0.1, "nitrogen": 0}, "what": "one periodic stack of amorphous HfO₂ and SiGe(001), with two interfaces", "formula": "Hf38Ge44O92Si44", "method": "A stack is periodic, with two abrupt interfaces on SiGe(001), and has no native oxide, interlayer, hydrogen or fixed charge. The insulator has just enough extra anions to take the electrons of the faces' cut bonds. The channel is an unstrained, ordered cell of eight atoms, and not a random alloy. The insulator was first melted and quenched between the faces by the learned potential PET-MAD. It was melted again by Langevin dynamics in r²SCAN (420 eV, Γ point, steps of 3 fs, every mass set to 25 u), for 3.6 ps at 4500 K, and cooled over 8.1 ps. The channel was held as the potential had left it, and its outer three planes were freed below 1100 K. Then r²SCAN relaxed it for up to about eight steps at one k-point, with the channel's inner planes held, and lined up the two sides by the potentials at their atoms. The insulator's edges are medians over 6 cells of the glass alone, which PET-MAD quenched and r²SCAN relaxed. They are from PBE0 with 1/ε∞ of exact exchange, in one snapshot of PET-MAD's zero-point and 300 K vibrations. The channel's edges are HSE06's at r²SCAN's lattice, with the valence edge raised as spin–orbit coupling raises r²SCAN's. The code is our DFT code, but for the channel's lattice and spin–orbit shift and the glass's ε∞, which are VASP's.", "check_against_measurements": {"summary": "This method failed its check, on eight pairs whose measured values were already known, all by internal photoemission in one group. The insulator's conduction edge over the channel's valence edge was 0.46 eV off about its mean miss (root mean square), where 0.35 was asked. The same stacks gave about 0.6 without the DFT melt, and one value for every pair would give 0.22. The edge lay 0.4 eV too low on silicon, on average, with ZrO₂'s 0.9 eV too low, and 0.4 eV too high on Ge and GaAs. Barriers for holes weren't scored. The channel's gap, which the barrier for electrons subtracts, is unchecked, as are the density, the permittivity and the bonds.", "properties": {}}, "caveats": ["The channel's faces keep much of the shape that the potential gave them. In trials, about three quarters of silicon's bonds to the insulator outlasted the DFT melt, and a third of Ge's and GaAs's. A silica-rich glass may melt only in part, as half or more of a silica layer's bonds outlasted it too.", "A stack has a gap if r²SCAN gives it over 0.3 eV at its one k-point. The others are averaged in, and the mean is unsound if they are the majority.", "By our own rule, a cell is partly crystallised if its cations' strongest Bragg peak is over half a perfect crystal's. Glassy ones have 0.15 to 0.4 of it, and some lie between.", "The hybrid's gaps of these glasses can miss those of real films by about 2 eV either way. Silica's is 9.9 eV against a measured 8.9 (Afanas'ev and Stesmans, 2000)."], "this_stack": {"electron_barrier_ev": 1.705, "hole_barrier_ev": 3.647, "r2scan_gap_at_one_k_point_ev": 1.133}, "mean_of_all_stacks": {"electron_barrier_ev": 1.958, "hole_barrier_ev": 3.394, "percent_with_a_gap": 100.0}, "partly_crystallised": false, "strongest_bragg_peak_of_the_cations": 0.199, "mean_atom_of_the_channel_faces": {"bonds_to_insulator_anions": 1.875, "bonds_to_insulator_cations": 0.062, "bonds_along_the_face": 0.25, "share_with_under_four_bonds": 0.0}, "largest_force_left_ev_angstrom": 0.082, "without_the_dft_melt": {"electron_barrier_ev": 1.978, "hole_barrier_ev": 3.375}, "share_of_face_bonds_that_outlasted_the_dft_melt": 0.34, "share_of_insulator_bonds_that_outlasted_it": 0.15, "oxygen_oxygen_bonds": 0, "structure_from_learned_potential": {"lattice_angstrom": [[11.106, 0.0, 0.0], [0.0, 11.106, 0.0], [0.0, 0.0, 30.111]], "sites_fractional": [["Si", 0.0386, 0.0401, 0.4562], ["Ge", 0.2367, 0.2609, 0.4602], ["Si", 0.0253, 0.5288, 0.4666], ["Ge", 0.2283, 0.745, 0.4583], ["Si", 0.537, 0.0144, 0.4713], ["Ge", 0.7267, 0.2463, 0.454], ["Si", 0.5127, 0.5179, 0.4807], ["Ge", 0.7215, 0.7191, 0.4573], ["Si", 0.1232, 0.3954, 0.4138], ["Ge", 0.3867, 0.1231, 0.4227], ["Si", 0.1236, 0.8874, 0.411], ["Ge", 0.3832, 0.6169, 0.4186], ["Si", 0.6027, 0.389, 0.4158], ["Ge", 0.8814, 0.1317, 0.4145], ["Si", 0.6164, 0.8762, 0.417], ["Ge", 0.8758, 0.6119, 0.4157], ["Si", 0.0052, 0.2581, 0.3692], ["Ge", 0.2573, 0.008, 0.3694], ["Si", 0.9996, 0.7493, 0.3701], ["Ge", 0.2535, 0.5072, 0.3678], ["Si", 0.4999, 0.2494, 0.3707], ["Ge", 0.7489, 1.0, 0.3705], ["Si", 0.4984, 0.7502, 0.3703], ["Ge", 0.7424, 0.495, 0.369], ["Si", 0.1223, 0.125, 0.3227], ["Ge", 0.3778, 0.375, 0.3227], ["Si", 0.1223, 0.625, 0.3227], ["Ge", 0.3778, 0.875, 0.3227], ["Si", 0.6223, 0.125, 0.3227], ["Ge", 0.8778, 0.375, 0.3227], ["Si", 0.6223, 0.625, 0.3227], ["Ge", 0.8778, 0.875, 0.3227], ["Si", 0.0027, 0.0, 0.2766], ["Ge", 0.2472, 0.25, 0.2766], ["Si", 0.0027, 0.5, 0.2766], ["Ge", 0.2472, 0.75, 0.2766], ["Si", 0.5027, 0.0, 0.2766], ["Ge", 0.7472, 0.25, 0.2766], ["Si", 0.5027, 0.5, 0.2766], ["Ge", 0.7472, 0.75, 0.2766], ["Si", 0.1223, 0.375, 0.2305], ["Ge", 0.3778, 0.125, 0.2305], ["Si", 0.1223, 0.875, 0.2305], ["Ge", 0.3778, 0.625, 0.2305], ["Si", 0.6223, 0.375, 0.2305], ["Ge", 0.8778, 0.125, 0.2305], ["Si", 0.6223, 0.875, 0.2305], ["Ge", 0.8778, 0.625, 0.2305], ["Si", 0.0027, 0.25, 0.1844], ["Ge", 0.2472, 0.0, 0.1844], ["Si", 0.0027, 0.75, 0.1844], ["Ge", 0.2472, 0.5, 0.1844], ["Si", 0.5027, 0.25, 0.1844], ["Ge", 0.7472, 0.0, 0.1844], ["Si", 0.5027, 0.75, 0.1844], ["Ge", 0.7472, 0.5, 0.1844], ["Si", 0.1223, 0.125, 0.1383], ["Ge", 0.3778, 0.375, 0.1383], ["Si", 0.1223, 0.625, 0.1383], ["Ge", 0.3778, 0.875, 0.1383], ["Si", 0.6223, 0.125, 0.1383], ["Ge", 0.8778, 0.375, 0.1383], ["Si", 0.6223, 0.625, 0.1383], ["Ge", 0.8778, 0.875, 0.1383], ["Si", 0.0065, 0.9968, 0.0896], ["Ge", 0.2529, 0.2438, 0.0907], ["Si", 0.005, 0.5001, 0.094], ["Ge", 0.2474, 0.7494, 0.0904], ["Si", 0.5075, 0.9927, 0.0899], ["Ge", 0.7482, 0.245, 0.0923], ["Si", 0.5065, 0.4972, 0.092], ["Ge", 0.7386, 0.7538, 0.091], ["Si", 0.1222, 0.3726, 0.0479], ["Ge", 0.3849, 0.1166, 0.0444], ["Si", 0.1215, 0.8675, 0.0409], ["Ge", 0.3898, 0.6269, 0.0453], ["Si", 0.6163, 0.3625, 0.0467], ["Ge", 0.8786, 0.1225, 0.045], ["Si", 0.619, 0.8679, 0.0366], ["Ge", 0.8702, 0.62, 0.0526], ["Si", 0.9828, 0.271, 0.0033], ["Ge", 0.2719, 0.9796, 0.9951], ["Si", 0.975, 0.7445, 0.0034], ["Ge", 0.2522, 0.5013, 0.0053], ["Si", 0.524, 0.2217, 0.9983], ["Ge", 0.7429, 0.0131, 0.9933], ["Si", 0.4745, 0.7558, 0.988], ["Ge", 0.765, 0.4709, 0.006], ["O", 0.7422, 0.7268, 0.8286], ["O", 0.2552, 0.7872, 0.6117], ["O", 0.4612, 0.3192, 0.8563], ["O", 0.9175, 0.3648, 0.6842], ["O", 0.4434, 0.5633, 0.6915], ["O", 0.015, 0.4333, 0.6097], ["Hf", 0.6243, 0.1795, 0.7736], ["O", 0.4614, 0.0906, 0.7718], ["O", 0.2025, 0.5463, 0.6558], ["O", 0.2719, 0.7629, 0.874], ["Hf", 0.502, 0.7155, 0.7473], ["O", 0.7134, 0.2497, 0.8254], ["O", 0.0773, 0.6688, 0.4812], ["O", 0.6232, 0.6138, 0.485], ["O", 0.0973, 0.6264, 0.8128], ["O", 0.7334, 0.5091, 0.9508], ["O", 0.9775, 0.1937, 0.5675], ["O", 0.453, 0.2681, 0.9555], ["O", 0.6696, 0.0233, 0.8121], ["Hf", 0.2657, 0.622, 0.712], ["O", 0.7623, 0.3006, 0.507], ["O", 0.5574, 0.8443, 0.8682], ["O", 0.5238, 0.399, 0.5161], ["O", 0.5943, 0.7462, 0.6873], ["Hf", 0.0525, 0.0878, 0.8006], ["O", 0.8764, 0.2071, 0.8829], ["O", 0.3671, 0.8517, 0.9802], ["Hf", 0.6279, 0.6924, 0.8824], ["O", 0.0661, 0.8774, 0.9222], ["Hf", 0.8471, 0.2085, 0.7113], ["O", 0.155, 0.7529, 0.7389], ["Hf", 0.5523, 0.4207, 0.7146], ["O", 0.3386, 0.6141, 0.7724], ["O", 0.8907, 0.8526, 0.9846], ["Hf", 0.1348, 0.4452, 0.8014], ["O", 0.7961, 0.507, 0.8583], ["O", 0.4059, 0.8268, 0.7929], ["O", 0.3647, 0.7827, 0.7008], ["O", 0.1901, 0.1202, 0.7653], ["O", 0.988, 0.4177, 0.8924], ["Hf", 0.6435, 0.2941, 0.5557], ["O", 0.7629, 0.7225, 0.9229], ["O", 0.7766, 0.9997, 0.9342], ["O", 0.979, 0.6945, 0.5745], ["O", 0.6366, 0.8471, 0.757], ["O", 0.3055, 0.0678, 0.6821], ["Hf", 0.3466, 0.2098, 0.6358], ["O", 0.4527, 0.5578, 0.5949], ["Hf", 0.6706, 0.9177, 0.6921], ["Hf", 0.8596, 0.08, 0.5939], ["Hf", 0.3639, 0.425, 0.5591], ["O", 0.6987, 0.3029, 0.7271], ["O", 0.1369, 0.4889, 0.7331], ["Hf", 0.4847, 0.9679, 0.8285], ["O", 0.8504, 0.9464, 0.8552], ["O", 0.2729, 0.5028, 0.8486], ["Hf", 0.9957, 0.8249, 0.7216], ["O", 0.4918, 0.5763, 0.8615], ["Hf", 0.7369, 0.0922, 0.8744], ["O", 0.4446, 0.2828, 0.6857], ["Hf", 0.076, 0.3379, 0.5583], ["Hf", 0.8905, 0.5537, 0.9204], ["Hf", 0.351, 0.9151, 0.6545], ["Hf", 0.4303, 0.4462, 0.8143], ["O", 0.6666, 0.4926, 0.6688], ["O", 0.9976, 0.9637, 0.4985], ["O", 0.2433, 0.333, 0.5147], ["Hf", 0.1941, 0.9462, 0.8869], ["O", 0.2112, 0.2729, 0.6859], ["Hf", 0.7869, 0.8779, 0.7958], ["O", 0.398, 0.5708, 0.5114], ["Hf", 0.8341, 0.4852, 0.6377], ["Hf", 0.3312, 0.206, 0.7417], ["Hf", 0.869, 0.3436, 0.837], ["O", 0.0453, 0.8179, 0.6545], ["Hf", 0.5581, 0.9703, 0.5879], ["O", 0.6338, 0.1348, 0.9837], ["O", 0.9171, 0.1941, 0.7704], ["O", 0.0084, 0.4456, 0.51], ["O", 0.8941, 0.3797, 0.9867], ["O", 0.8334, 0.8375, 0.6892], ["O", 0.1241, 0.1484, 0.4741], ["O", 0.9443, 0.461, 0.7922], ["O", 0.559, 0.0961, 0.8816], ["O", 0.2848, 0.3541, 0.7798], ["O", 0.4677, 0.2927, 0.5893], ["O", 0.2246, 0.5773, 0.5691], ["Hf", 0.0721, 0.2492, 0.8984], ["O", 0.498, 0.3162, 0.7677], ["O", 0.0605, 0.286, 0.8266], ["O", 0.5232, 0.9693, 0.6597], ["O", 0.8838, 0.1119, 0.6561], ["O", 0.9973, 0.6429, 0.965], ["O", 0.7511, 0.3784, 0.594], ["O", 0.05, 0.2087, 0.9626], ["O", 0.3916, 0.0476, 0.6009], ["O", 0.2771, 0.7971, 0.5108], ["O", 0.9494, 0.6916, 0.8785], ["O", 0.8943, 0.7365, 0.7663], ["Hf", 0.3392, 0.6093, 0.8976], ["O", 0.7127, 0.0742, 0.7247], ["Hf", 0.8677, 0.7842, 0.6257], ["O", 0.9503, 0.6179, 0.6558], ["Hf", 0.9622, 0.8044, 0.5227], ["O", 0.721, 0.9158, 0.621], ["O", 0.1425, 0.9078, 0.8183], ["O", 0.242, 0.2748, 0.8969], ["O", 0.6249, 0.1305, 0.4757], ["O", 0.267, 0.0386, 0.9404], ["Hf", 0.2275, 0.7559, 0.8059], ["Hf", 0.0994, 0.4034, 0.6749], ["Hf", 0.571, 0.6328, 0.6374], ["O", 0.6822, 0.1197, 0.5767], ["O", 0.4946, 0.7946, 0.5967], ["O", 0.5251, 0.9606, 0.5212], ["O", 0.8012, 0.7773, 0.504], ["O", 0.3438, 0.0399, 0.858], ["O", 0.9188, 0.9135, 0.5776], ["O", 0.0855, 0.0837, 0.8677], ["Hf", 0.3546, 0.7053, 0.5605], ["O", 0.4901, 0.6843, 0.9401], ["O", 0.7434, 0.6482, 0.6132], ["Hf", 0.9061, 0.6243, 0.8194], ["O", 0.2334, 0.322, 0.5989], ["Hf", 0.893, 0.8516, 0.915], ["Hf", 0.4006, 0.196, 0.897], ["Hf", 0.1139, 0.6639, 0.6168], ["O", 0.9475, 0.9606, 0.7625], ["O", 0.2571, 0.5327, 0.9491], ["O", 0.5589, 0.5445, 0.7672]]}, "structure_after_r2scan_melt": {"lattice_angstrom": [[11.106, 0.0, 0.0], [0.0, 11.106, 0.0], [0.0, 0.0, 30.111]], "sites_fractional": [["Si", 0.0419, 0.036, 0.4585], ["Ge", 0.205, 0.2099, 0.4615], ["Si", 0.0521, 0.5007, 0.4744], ["Ge", 0.2327, 0.7389, 0.4655], ["Si", 0.5002, 0.0412, 0.4634], ["Ge", 0.7583, 0.2446, 0.4608], ["Si", 0.4958, 0.5451, 0.4719], ["Ge", 0.7121, 0.7457, 0.4644], ["Si", 0.1246, 0.3772, 0.4162], ["Ge", 0.3654, 0.1354, 0.413], ["Si", 0.1247, 0.8761, 0.417], ["Ge", 0.3765, 0.6349, 0.4165], ["Si", 0.6304, 0.3561, 0.4129], ["Ge", 0.886, 0.1238, 0.4149], ["Si", 0.607, 0.8915, 0.4196], ["Ge", 0.8593, 0.6344, 0.4202], ["Si", 0.0041, 0.2548, 0.3688], ["Ge", 0.2486, 0.9954, 0.3689], ["Si", 0.0019, 0.7521, 0.3723], ["Ge", 0.2504, 0.5029, 0.3713], ["Si", 0.4978, 0.2475, 0.3661], ["Ge", 0.749, 0.9979, 0.3717], ["Si", 0.5038, 0.7541, 0.3694], ["Ge", 0.7487, 0.4953, 0.3709], ["Si", 0.1223, 0.125, 0.3227], ["Ge", 0.3778, 0.375, 0.3227], ["Si", 0.1223, 0.625, 0.3227], ["Ge", 0.3778, 0.875, 0.3227], ["Si", 0.6223, 0.125, 0.3227], ["Ge", 0.8778, 0.375, 0.3227], ["Si", 0.6223, 0.625, 0.3227], ["Ge", 0.8778, 0.875, 0.3227], ["Si", 0.0027, 0.0, 0.2766], ["Ge", 0.2472, 0.25, 0.2766], ["Si", 0.0027, 0.5, 0.2766], ["Ge", 0.2472, 0.75, 0.2766], ["Si", 0.5027, 0.0, 0.2766], ["Ge", 0.7472, 0.25, 0.2766], ["Si", 0.5027, 0.5, 0.2766], ["Ge", 0.7472, 0.75, 0.2766], ["Si", 0.1223, 0.375, 0.2305], ["Ge", 0.3778, 0.125, 0.2305], ["Si", 0.1223, 0.875, 0.2305], ["Ge", 0.3778, 0.625, 0.2305], ["Si", 0.6223, 0.375, 0.2305], ["Ge", 0.8778, 0.125, 0.2305], ["Si", 0.6223, 0.875, 0.2305], ["Ge", 0.8778, 0.625, 0.2305], ["Si", 0.0027, 0.25, 0.1844], ["Ge", 0.2472, 0.0, 0.1844], ["Si", 0.0027, 0.75, 0.1844], ["Ge", 0.2472, 0.5, 0.1844], ["Si", 0.5027, 0.25, 0.1844], ["Ge", 0.7472, 0.0, 0.1844], ["Si", 0.5027, 0.75, 0.1844], ["Ge", 0.7472, 0.5, 0.1844], ["Si", 0.1223, 0.125, 0.1383], ["Ge", 0.3778, 0.375, 0.1383], ["Si", 0.1223, 0.625, 0.1383], ["Ge", 0.3778, 0.875, 0.1383], ["Si", 0.6223, 0.125, 0.1383], ["Ge", 0.8778, 0.375, 0.1383], ["Si", 0.6223, 0.625, 0.1383], ["Ge", 0.8778, 0.875, 0.1383], ["Si", 0.9976, 0.0043, 0.0899], ["Ge", 0.249, 0.2493, 0.0925], ["Si", 0.005, 0.4971, 0.0967], ["Ge", 0.2285, 0.7665, 0.0889], ["Si", 0.5041, 0.9972, 0.0907], ["Ge", 0.7447, 0.2495, 0.0903], ["Si", 0.4991, 0.5051, 0.0892], ["Ge", 0.7451, 0.7534, 0.0934], ["Si", 0.1151, 0.3734, 0.0491], ["Ge", 0.3823, 0.129, 0.0469], ["Si", 0.0853, 0.8966, 0.0289], ["Ge", 0.3645, 0.635, 0.0452], ["Si", 0.6088, 0.3686, 0.0438], ["Ge", 0.8834, 0.1368, 0.0393], ["Si", 0.6339, 0.8752, 0.043], ["Ge", 0.8733, 0.6165, 0.0529], ["Si", 0.9604, 0.3193, 0.0016], ["Ge", 0.2646, 0.9948, 0.0027], ["Si", 0.0018, 0.7139, 0.0033], ["Ge", 0.2271, 0.5108, 0.0035], ["Si", 0.5209, 0.2234, 0.9964], ["Ge", 0.7373, 0.0212, 0.9971], ["Si", 0.4437, 0.7615, 0.9894], ["Ge", 0.7887, 0.4489, 0.0093], ["O", 0.6179, 0.5689, 0.8387], ["O", 0.0539, 0.4051, 0.5149], ["O", 0.951, 0.138, 0.916], ["O", 0.9447, 0.7676, 0.5809], ["O", 0.2792, 0.1174, 0.7767], ["O", 0.5467, 0.4219, 0.4501], ["Hf", 0.7966, 0.0918, 0.6297], ["O", 0.8472, 0.2668, 0.7427], ["O", 0.7347, 0.2523, 0.6093], ["O", 0.9574, 0.7238, 0.8163], ["Hf", 0.5249, 0.5395, 0.6918], ["O", 0.2538, 0.3366, 0.8705], ["O", 0.7919, 0.7739, 0.5164], ["O", 0.4152, 0.5077, 0.5134], ["O", 0.5738, 0.2031, 0.7608], ["O", 0.5848, 0.7807, 0.0052], ["O", 0.1078, 0.9281, 0.6797], ["O", 0.2868, 0.4672, 0.952], ["O", 0.9197, 0.8685, 0.7481], ["Hf", 0.2714, 0.4908, 0.7284], ["O", 0.7234, 0.9796, 0.7603], ["O", 0.3677, 0.1316, 0.8619], ["O", 0.991, 0.9763, 0.5047], ["O", 0.7265, 0.6269, 0.5973], ["Hf", 0.9708, 0.5437, 0.9299], ["O", 0.7013, 0.1306, 0.6894], ["O", 0.3848, 0.8919, 0.992], ["Hf", 0.703, 0.4544, 0.8911], ["O", 0.0223, 0.4916, 0.7816], ["Hf", 0.0107, 0.8019, 0.6471], ["O", 0.3264, 0.6137, 0.5879], ["Hf", 0.6826, 0.4355, 0.6055], ["O", 0.8475, 0.6319, 0.7469], ["O", 0.009, 0.9545, 0.9841], ["Hf", 0.9239, 0.3311, 0.798], ["O", 0.0959, 0.6077, 0.9808], ["O", 0.6295, 0.0682, 0.8585], ["O", 0.6217, 0.8942, 0.6879], ["O", 0.4123, 0.3798, 0.7043], ["O", 0.8294, 0.6249, 0.8839], ["Hf", 0.3354, 0.2497, 0.6691], ["O", 0.4417, 0.784, 0.8297], ["O", 0.4526, 0.271, 0.9527], ["O", 0.3681, 0.2639, 0.6047], ["O", 0.6068, 0.4509, 0.7515], ["O", 0.3456, 0.8911, 0.7322], ["Hf", 0.189, 0.5743, 0.6332], ["O", 0.5331, 0.116, 0.5732], ["Hf", 0.6365, 0.9028, 0.825], ["Hf", 0.6446, 0.7887, 0.631], ["Hf", 0.3588, 0.1171, 0.5575], ["O", 0.5089, 0.502, 0.623], ["O", 0.9674, 0.9692, 0.6081], ["Hf", 0.0062, 0.9058, 0.82], ["O", 0.6354, 0.6736, 0.6874], ["O", 0.5172, 0.3316, 0.8446], ["Hf", 0.8787, 0.0656, 0.7406], ["O", 0.7282, 0.2805, 0.8969], ["Hf", 0.7982, 0.1264, 0.8832], ["O", 0.8639, 0.1737, 0.8246], ["Hf", 0.0335, 0.3835, 0.5785], ["Hf", 0.1812, 0.4678, 0.8315], ["Hf", 0.028, 0.6705, 0.7564], ["Hf", 0.5042, 0.1542, 0.8243], ["O", 0.6687, 0.4175, 0.6718], ["O", 0.1735, 0.7573, 0.6173], ["O", 0.1419, 0.6123, 0.4836], ["Hf", 0.4979, 0.6709, 0.8807], ["O", 0.1552, 0.8438, 0.7814], ["Hf", 0.2125, 0.1686, 0.8346], ["O", 0.2728, 0.229, 0.5159], ["Hf", 0.6603, 0.2019, 0.5457], ["Hf", 0.199, 0.0009, 0.7355], ["Hf", 0.4864, 0.4687, 0.8022], ["O", 0.209, 0.4262, 0.592], ["Hf", 0.8773, 0.9221, 0.5502], ["O", 0.6245, 0.1303, 0.9811], ["O", 0.0738, 0.6676, 0.6897], ["O", 0.8477, 0.4366, 0.5707], ["O", 0.7943, 0.4914, 0.9492], ["O", 0.4451, 0.1228, 0.6845], ["O", 0.914, 0.5617, 0.4758], ["O", 0.4366, 0.6099, 0.7554], ["O", 0.1126, 0.0329, 0.855], ["O", 0.209, 0.6183, 0.7772], ["O", 0.3153, 0.4031, 0.7854], ["O", 0.1959, 0.1426, 0.6866], ["Hf", 0.0639, 0.0092, 0.9243], ["O", 0.371, 0.5445, 0.8536], ["O", 0.8073, 0.4392, 0.8279], ["O", 0.3362, 0.6, 0.6799], ["O", 0.0356, 0.2197, 0.6057], ["O", 0.9171, 0.722, 0.9577], ["O", 0.4156, 0.0097, 0.5061], ["O", 0.0036, 0.3772, 0.9535], ["O", 0.2463, 0.0114, 0.5936], ["O", 0.2837, 0.7911, 0.5177], ["O", 0.6468, 0.7916, 0.8819], ["O", 0.0928, 0.3036, 0.8172], ["Hf", 0.3389, 0.7601, 0.7766], ["O", 0.9274, 0.0903, 0.6779], ["Hf", 0.6786, 0.2987, 0.7216], ["O", 0.687, 0.756, 0.7888], ["Hf", 0.8698, 0.6184, 0.5574], ["O", 0.4842, 0.8111, 0.6044], ["O", 0.7762, 0.9627, 0.9407], ["O", 0.5416, 0.5019, 0.9147], ["O", 0.5774, 0.3656, 0.557], ["O", 0.8238, 0.9283, 0.8482], ["Hf", 0.7974, 0.6218, 0.8133], ["Hf", 0.1034, 0.0722, 0.6331], ["Hf", 0.5578, 0.0324, 0.7237], ["O", 0.0002, 0.8593, 0.8897], ["O", 0.7339, 0.929, 0.6052], ["O", 0.6142, 0.1262, 0.4826], ["O", 0.8068, 0.0917, 0.5567], ["O", 0.2217, 0.0506, 0.9497], ["O", 0.018, 0.5579, 0.6021], ["O", 0.5077, 0.99, 0.7885], ["Hf", 0.3186, 0.7928, 0.5809], ["O", 0.4334, 0.7171, 0.9384], ["O", 0.8354, 0.788, 0.6656], ["Hf", 0.758, 0.7955, 0.7263], ["O", 0.1753, 0.4206, 0.6805], ["Hf", 0.8274, 0.8139, 0.9056], ["Hf", 0.3921, 0.3871, 0.9092], ["Hf", 0.3951, 0.4447, 0.5737], ["O", 0.0371, 0.0562, 0.7699], ["O", 0.0762, 0.5345, 0.8784], ["O", 0.6082, 0.6332, 0.4862]]}, "structure_after_r2scan": {"lattice_angstrom": [[11.106, 0.0, 0.0], [0.0, 11.106, 0.0], [0.0, 0.0, 30.111]], "sites_fractional": [["Si", 0.0408, 0.0344, 0.4614], ["Ge", 0.212, 0.2014, 0.4637], ["Si", 0.0525, 0.4987, 0.472], ["Ge", 0.2322, 0.7374, 0.4623], ["Si", 0.509, 0.0366, 0.4659], ["Ge", 0.7571, 0.2479, 0.4618], ["Si", 0.4982, 0.5439, 0.4724], ["Ge", 0.715, 0.7408, 0.4652], ["Si", 0.1287, 0.3698, 0.4172], ["Ge", 0.374, 0.1286, 0.4152], ["Si", 0.122, 0.8791, 0.4173], ["Ge", 0.3795, 0.6339, 0.4167], ["Si", 0.63, 0.3559, 0.4128], ["Ge", 0.8879, 0.1253, 0.416], ["Si", 0.6114, 0.8889, 0.4209], ["Ge", 0.8583, 0.6332, 0.4189], ["Si", 0.0046, 0.2532, 0.3688], ["Ge", 0.2492, 0.9973, 0.369], ["Si", 0.0015, 0.7499, 0.3718], ["Ge", 0.2517, 0.4995, 0.3708], ["Si", 0.4989, 0.2471, 0.3672], ["Ge", 0.7495, 0.0002, 0.3715], ["Si", 0.5036, 0.7559, 0.3704], ["Ge", 0.745, 0.4962, 0.3698], ["Si", 0.1223, 0.125, 0.3227], ["Ge", 0.3778, 0.375, 0.3227], ["Si", 0.1223, 0.625, 0.3227], ["Ge", 0.3778, 0.875, 0.3227], ["Si", 0.6223, 0.125, 0.3227], ["Ge", 0.8778, 0.375, 0.3227], ["Si", 0.6223, 0.625, 0.3227], ["Ge", 0.8778, 0.875, 0.3227], ["Si", 0.0027, 0.0, 0.2766], ["Ge", 0.2472, 0.25, 0.2766], ["Si", 0.0027, 0.5, 0.2766], ["Ge", 0.2472, 0.75, 0.2766], ["Si", 0.5027, 0.0, 0.2766], ["Ge", 0.7472, 0.25, 0.2766], ["Si", 0.5027, 0.5, 0.2766], ["Ge", 0.7472, 0.75, 0.2766], ["Si", 0.1223, 0.375, 0.2305], ["Ge", 0.3778, 0.125, 0.2305], ["Si", 0.1223, 0.875, 0.2305], ["Ge", 0.3778, 0.625, 0.2305], ["Si", 0.6223, 0.375, 0.2305], ["Ge", 0.8778, 0.125, 0.2305], ["Si", 0.6223, 0.875, 0.2305], ["Ge", 0.8778, 0.625, 0.2305], ["Si", 0.0027, 0.25, 0.1844], ["Ge", 0.2472, 0.0, 0.1844], ["Si", 0.0027, 0.75, 0.1844], ["Ge", 0.2472, 0.5, 0.1844], ["Si", 0.5027, 0.25, 0.1844], ["Ge", 0.7472, 0.0, 0.1844], ["Si", 0.5027, 0.75, 0.1844], ["Ge", 0.7472, 0.5, 0.1844], ["Si", 0.1223, 0.125, 0.1383], ["Ge", 0.3778, 0.375, 0.1383], ["Si", 0.1223, 0.625, 0.1383], ["Ge", 0.3778, 0.875, 0.1383], ["Si", 0.6223, 0.125, 0.1383], ["Ge", 0.8778, 0.375, 0.1383], ["Si", 0.6223, 0.625, 0.1383], ["Ge", 0.8778, 0.875, 0.1383], ["Si", 0.9977, 0.0051, 0.0883], ["Ge", 0.248, 0.2495, 0.0916], ["Si", 0.003, 0.5017, 0.0956], ["Ge", 0.2255, 0.7683, 0.0899], ["Si", 0.5017, 0.9992, 0.0909], ["Ge", 0.7449, 0.2501, 0.0903], ["Si", 0.4954, 0.5062, 0.0886], ["Ge", 0.7458, 0.7522, 0.0932], ["Si", 0.1155, 0.3762, 0.0486], ["Ge", 0.3814, 0.13, 0.0447], ["Si", 0.0819, 0.896, 0.0274], ["Ge", 0.3611, 0.6396, 0.0456], ["Si", 0.6118, 0.3706, 0.0434], ["Ge", 0.8825, 0.1393, 0.0382], ["Si", 0.6335, 0.8785, 0.0442], ["Ge", 0.8706, 0.6167, 0.0509], ["Si", 0.9587, 0.3216, 0.001], ["Ge", 0.2594, 0.9954, 0.0007], ["Si", 0.0002, 0.7142, 0.0013], ["Ge", 0.2258, 0.5133, 0.0028], ["Si", 0.5234, 0.2229, 0.9952], ["Ge", 0.738, 0.0185, 0.9966], ["Si", 0.4426, 0.766, 0.989], ["Ge", 0.7849, 0.4508, 0.0086], ["O", 0.6076, 0.5686, 0.8361], ["O", 0.0517, 0.4087, 0.5145], ["O", 0.9286, 0.1318, 0.9121], ["O", 0.9353, 0.7643, 0.5844], ["O", 0.2779, 0.132, 0.7818], ["O", 0.5455, 0.4189, 0.4509], ["Hf", 0.7144, 0.0754, 0.6342], ["O", 0.824, 0.27, 0.7364], ["O", 0.7241, 0.2551, 0.6126], ["O", 0.9497, 0.7255, 0.8145], ["Hf", 0.5091, 0.5444, 0.6922], ["O", 0.242, 0.3415, 0.8708], ["O", 0.7986, 0.768, 0.5168], ["O", 0.4132, 0.5095, 0.5136], ["O", 0.5449, 0.1994, 0.7616], ["O", 0.5822, 0.786, 0.0054], ["O", 0.1079, 0.9387, 0.6794], ["O", 0.2859, 0.4679, 0.9515], ["O", 0.9046, 0.8816, 0.7528], ["Hf", 0.2523, 0.5074, 0.7291], ["O", 0.7013, 0.9861, 0.7568], ["O", 0.3475, 0.1344, 0.8667], ["O", 0.9834, 0.9804, 0.5071], ["O", 0.7166, 0.6264, 0.5968], ["Hf", 0.9669, 0.5423, 0.9288], ["O", 0.6078, 0.1577, 0.6818], ["O", 0.3797, 0.8954, 0.9876], ["Hf", 0.6998, 0.4613, 0.8887], ["O", 0.0347, 0.4861, 0.7674], ["Hf", 0.0069, 0.8089, 0.6476], ["O", 0.3184, 0.6165, 0.5862], ["Hf", 0.6765, 0.4334, 0.6071], ["O", 0.8362, 0.6353, 0.7471], ["O", 0.0003, 0.9542, 0.984], ["Hf", 0.9179, 0.3451, 0.7888], ["O", 0.0919, 0.606, 0.9791], ["O", 0.6163, 0.0742, 0.856], ["O", 0.62, 0.9222, 0.6789], ["O", 0.4012, 0.3879, 0.7036], ["O", 0.8191, 0.6229, 0.8819], ["Hf", 0.3018, 0.2713, 0.6694], ["O", 0.4274, 0.7846, 0.8309], ["O", 0.4596, 0.2741, 0.9509], ["O", 0.3648, 0.2607, 0.6077], ["O", 0.5895, 0.4531, 0.7519], ["O", 0.3529, 0.9001, 0.7306], ["Hf", 0.1845, 0.5791, 0.6316], ["O", 0.5508, 0.107, 0.5796], ["Hf", 0.6294, 0.9083, 0.8231], ["Hf", 0.6326, 0.7783, 0.6284], ["Hf", 0.3754, 0.1151, 0.5602], ["O", 0.5024, 0.5068, 0.6225], ["O", 0.9809, 0.9653, 0.6071], ["Hf", 0.0049, 0.9066, 0.8168], ["O", 0.6136, 0.6914, 0.6892], ["O", 0.4943, 0.332, 0.8434], ["Hf", 0.8661, 0.0722, 0.7444], ["O", 0.7296, 0.2907, 0.888], ["Hf", 0.7906, 0.1326, 0.8716], ["O", 0.8558, 0.1753, 0.812], ["Hf", 0.0306, 0.3824, 0.5772], ["Hf", 0.1736, 0.4715, 0.8319], ["Hf", 0.0147, 0.6665, 0.7538], ["Hf", 0.4763, 0.1517, 0.8244], ["O", 0.6592, 0.4292, 0.6737], ["O", 0.1662, 0.7617, 0.6157], ["O", 0.1377, 0.6144, 0.4809], ["Hf", 0.4892, 0.6726, 0.8793], ["O", 0.1584, 0.8612, 0.7818], ["Hf", 0.1952, 0.1763, 0.837], ["O", 0.2875, 0.2225, 0.518], ["Hf", 0.6695, 0.2064, 0.547], ["Hf", 0.2064, 0.0269, 0.7307], ["Hf", 0.4696, 0.4705, 0.8015], ["O", 0.2074, 0.4264, 0.5917], ["Hf", 0.8714, 0.9232, 0.5547], ["O", 0.6251, 0.1265, 0.9794], ["O", 0.0747, 0.6681, 0.6902], ["O", 0.8404, 0.436, 0.5699], ["O", 0.7867, 0.4897, 0.9476], ["O", 0.3675, 0.1148, 0.6977], ["O", 0.9136, 0.5532, 0.4706], ["O", 0.4159, 0.6127, 0.7547], ["O", 0.0991, 0.0344, 0.8541], ["O", 0.1954, 0.6334, 0.7788], ["O", 0.2993, 0.4093, 0.7831], ["O", 0.1563, 0.1627, 0.6828], ["Hf", 0.0483, 0.0085, 0.9236], ["O", 0.3591, 0.5473, 0.8541], ["O", 0.8092, 0.4505, 0.8213], ["O", 0.326, 0.6042, 0.6782], ["O", 0.0534, 0.2163, 0.5984], ["O", 0.915, 0.7176, 0.9549], ["O", 0.4297, 0.0058, 0.5098], ["O", 0.9999, 0.3748, 0.952], ["O", 0.2609, 0.0031, 0.5916], ["O", 0.2797, 0.7933, 0.5145], ["O", 0.6421, 0.7897, 0.8767], ["O", 0.0709, 0.312, 0.8205], ["Hf", 0.3265, 0.7732, 0.777], ["O", 0.8457, 0.0677, 0.6794], ["Hf", 0.6505, 0.3005, 0.7208], ["O", 0.6716, 0.7622, 0.7849], ["Hf", 0.8634, 0.6199, 0.559], ["O", 0.4774, 0.809, 0.6013], ["O", 0.7671, 0.947, 0.9429], ["O", 0.5383, 0.5021, 0.9126], ["O", 0.5708, 0.3638, 0.5587], ["O", 0.811, 0.9377, 0.8447], ["Hf", 0.7812, 0.6338, 0.8117], ["Hf", 0.1131, 0.0689, 0.6262], ["Hf", 0.5146, 0.0341, 0.7237], ["O", 0.9901, 0.8603, 0.8875], ["O", 0.7259, 0.9083, 0.6002], ["O", 0.6164, 0.1303, 0.4841], ["O", 0.7972, 0.089, 0.5629], ["O", 0.2072, 0.05, 0.9481], ["O", 0.0129, 0.5547, 0.6019], ["O", 0.4899, 0.9869, 0.7906], ["Hf", 0.3115, 0.7954, 0.5776], ["O", 0.4388, 0.717, 0.9386], ["O", 0.8374, 0.785, 0.6688], ["Hf", 0.7435, 0.8123, 0.7239], ["O", 0.1762, 0.4179, 0.6789], ["Hf", 0.8185, 0.8134, 0.9045], ["Hf", 0.389, 0.3874, 0.9083], ["Hf", 0.3906, 0.4457, 0.5737], ["O", 0.0386, 0.0662, 0.7645], ["O", 0.0638, 0.5423, 0.8755], ["O", 0.6116, 0.6295, 0.4874]]}, "definitions": "The barrier for holes is the channel's valence edge less the insulator's, and that for electrons is the insulator's conduction edge less the channel's. By our own rule, the glass's valence edge passes over one filled level for every 20 anions, which in oxides usually puts it 0.2 to 0.7 eV under the highest, and with nitrogen can put it further. Its conduction edge passes over up to as many empty levels that are spread over fewer than ten atoms.", "run_times": ["r²SCAN and HSE06 on the channel's crystal in our DFT code (8 atoms): 40 s on 16 vCPUs (AMD EPYC).", "melt, quench and vibrations of the glass with PET-MAD, 6 runs (99 atoms): 858 to 1,550 s each on 4 vCPUs (AMD EPYC, Intel Xeon).", "r²SCAN relaxation of the glass in our DFT code, 6 runs (99 atoms): 121 to 575 s each on 16 vCPUs (AMD EPYC, Intel Xeon).", "levels of the glass in our DFT code, once with HSE06 and twice with dielectric-dependent PBE0, 6 runs (99 atoms): 457 to 883 s each on 16 vCPUs (AMD EPYC, Intel Xeon).", "melt and quench of the insulator on the channel with PET-MAD, 4 runs (218 atoms): 812 to 1,100 s each on 16 vCPUs (AMD EPYC).", "r²SCAN dynamics of the stack in our DFT code, 156 runs (218 atoms): 630 to 4,223 s each on 16 vCPUs (AMD EPYC, Intel Xeon).", "r²SCAN relaxation of the stack in our DFT code, 8 runs (218 atoms): 183 to 435 s each on 16 vCPUs (AMD EPYC, Intel Xeon)."]}